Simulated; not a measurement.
{"formula": "Co9S8", "space_group": "Fm-3m", "property": "a calculation that gave no result", "of": {"calculation": "the vibrations' shifts with pressure"}, "method": {"name": "the vibrations' shifts with pressure, for the crystal as relaxed in r²SCAN", "program": "dft"}, "notes": ["The remaining notes are on the crystal's structure and ground state.", "r²SCAN puts the magnetic metals Cr, Fe and Co too low in energy beside many of their compounds, so this crystal's energy above the hull may be too high."], "caution": "The crystal's structure or ground state is in some doubt; see the notes after the results.", "structure": {"cell": {"a": 9.724}, "sites": [["Co", "4a", 0, 0, 0], ["Co", "32f", 0.3738, 0.3738, 0.3738], ["S", "8c", 0.25, 0.25, 0.25], ["S", "24e", 0.2387, 0, 0]], "relaxed_in": "r²SCAN", "starting_structure": "a measured one from the Crystallography Open Database"}, "ground_state": {"method": "r²SCAN", "program": "dft", "energy_above_hull_meV_per_atom": 50, "magnetic_order": "antiferromagnetic", "kind_of_order_is_decided_in_this_method": false}, "notes_on_the_results": {"notes": ["The force constants of the relaxed, squeezed and stretched cells couldn't all be had. The electrons changed their state as the atoms were moved, so the forces give no frequencies.", "The remaining notes are on the crystal's structure and ground state.", "Its volume ends 6% smaller than in the measured structure from which it began, which is beyond the usual error.", "An atom of Co has a shortest bond of 2.32 Å, against 2.48 in the starting structure. So it may have ended in a lower spin state than the real crystal's, and then the structure, moments and gap aren't the real one's.", "Learned potentials relaxed some other structures of this formula and put them higher, and DFT didn't calculate them, so one may still be lower.", "The magnetic order is undecided, since the lowest states are too close to rank with confidence. DFT often gives a metal weak moments that the real one lacks, so this one's may not be real."]}, "run_times": {"this_calculation": ["r²SCAN relaxation in a fixed cell, 6 runs (17 atoms, 7×7×7 k-mesh, spin-polarised): from 22 s (1 step) to 80 s (3 steps) on 16 vCPUs (AMD EPYC), summing to 5.9 min.", "r²SCAN finite-difference Γ-point phonons with their ground state (17 atoms, 7×7×7 k-mesh): 7.3 min on 16 vCPUs (AMD EPYC).", "r²SCAN finite-difference Γ-point phonons with their ground state, stopped by an error (17 atoms, 7×7×7 k-mesh, spin-polarised): 5.9 min on 16 vCPUs (AMD EPYC).", "Together these used 5.1 vCPU-hours."]}}